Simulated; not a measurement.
{"series": "Hf(CH3)2Cp2* → Hf(CH3)2(Cp)* + (Cp)* (Cp is cyclopentadienyl, C5H5), on the clean faces of conductors", "what_changes": "the face", "about": "These values are gathered from the members' own records, and the series may have further members that aren't given here. A pair of members is compared in the methods that have both. The methods disagree on it if two put it in opposite orders, each by more than any stated margin, and it's otherwise too close to tell if one is within that margin. Signs are counted likewise. A percentage is null where the mean size is within the margin. Agreement between methods doesn't show that they're right.", "quantities": [{"quantity": "the reaction's energy, in eV", "methods_and_checks": ["Plane-wave PAW DFT. rev-vdW-DF2 made the structures and vibrations, from starts that learned potentials proposed, and r²SCAN+rVV10, optB88-vdW and RPBE are single points on those structures. optB88-vdW is close kin to rev-vdW-DF2, so their agreement shows little, and RPBE has no dispersion, so it binds large fragments too weakly. A star marks what is adsorbed. Each fragment is alone in its cell on a clean face, where a film that grows is crowded and rough. Energies are electronic, with no zero-point energy unless they say so. Against 9 binding energies of H, O and small molecules on Ru, Rh and Ir, derived from measurements, the mean absolute error was 0.33 eV (29% of the mean size) in rev-vdW-DF2, 0.49 (43%) in r²SCAN+rVV10, 0.33 (29%) in optB88-vdW and 0.29 (25%) in RPBE. In rev-vdW-DF2, all of them were too strong. RPBE's error is mostly that of NH₃ and two alkanes, which it binds too weakly or not at all. In rev-vdW-DF2, 7 differences between them of over 0.2 eV (0.61 on average) were 25% off, and 100% had the right sign. So rev-vdW-DF2 missed our pass mark (0.2 eV and 25%, with differences under 50% off and 85% right in sign). Trends between faces are barely tested. No measured case had a halogen, a precursor or a large ligand, or was on Mo or a compound. In all 26 whole reactions that were checked against tabulated enthalpies (of metal halides, carbonyls and RuO₄), all four methods put the way from the gaseous precursor to the film too far uphill, by a mean 1.6 to 1.9 eV a molecule (47% to 57% of the mean size). Their spread doesn't show this error, and how it's shared among the steps is unknown."], "members": [{"member": "HfN(100)", "note": "Hf(CH3)2Cp2* is taken as it lands from the gas, with no full bond from its Hf to the slab. A form with one may be much lower, and may be the one in which it lands on another face. ", "rev-vdW-DF2": -1.74, "r²SCAN+rVV10": -2.05, "optB88-vdW": -1.78, "RPBE": -0.77}, {"member": "HfSi(210)", "note": "Hf(CH3)2Cp2* is taken as it lands from the gas, with no full bond from its Hf to the slab. A form with one may be much lower, and may be the one in which it lands on another face.", "rev-vdW-DF2": -1.24, "r²SCAN+rVV10": -1.16, "optB88-vdW": -1.1, "RPBE": -0.48}], "agreement": {"margin": 0.05, "all methods but RPBE": {"on_each_member's_sign": {"agree": 2, "disagree": 0}, "on_each_pair's_order": {"agree": 1, "disagree": 0}}, "all methods": {"on_each_member's_sign": {"agree": 2, "disagree": 0}, "on_each_pair's_order": {"agree": 1, "disagree": 0}}, "r²SCAN+rVV10 against rev-vdW-DF2": {"on_each_member's_sign": {"agree": 2, "disagree": 0}, "on_each_pair's_order": {"agree": 1, "disagree": 0}, "mean_difference": -0.115, "mean_absolute_difference_as_percent_of_the_mean_size": 13.1, "mean_absolute_difference_in_changes_between_members_as_percent_of_their_mean_size": 78.0}, "optB88-vdW against rev-vdW-DF2": {"on_each_member's_sign": {"agree": 2, "disagree": 0}, "on_each_pair's_order": {"agree": 1, "disagree": 0}, "mean_difference": 0.05, "mean_absolute_difference_as_percent_of_the_mean_size": 6.0, "mean_absolute_difference_in_changes_between_members_as_percent_of_their_mean_size": 36.0}, "RPBE against rev-vdW-DF2": {"on_each_member's_sign": {"agree": 2, "disagree": 0}, "on_each_pair's_order": {"agree": 1, "disagree": 0}, "mean_difference": 0.865, "mean_absolute_difference_as_percent_of_the_mean_size": 58.1, "mean_absolute_difference_in_changes_between_members_as_percent_of_their_mean_size": 42.0}}}, {"quantity": "the barrier, as the rise from the reactants to the highest of them, the top and the products, in eV", "methods_and_checks": ["Plane-wave PAW DFT. rev-vdW-DF2 made the structures and vibrations, from starts that learned potentials proposed, and r²SCAN+rVV10, optB88-vdW and RPBE are single points on those structures. optB88-vdW is close kin to rev-vdW-DF2, so their agreement shows little, and RPBE has no dispersion, so it binds large fragments too weakly. A star marks what is adsorbed. Each fragment is alone in its cell on a clean face, where a film that grows is crowded and rough. Energies are electronic, with no zero-point energy unless they say so. Against 15 barriers of small molecules on Ru, Rh, Ir and NiAl, derived from measurements (three are those of functionals that match molecular beams, one of them RPBE), the mean absolute error was 0.41 eV (46% of the mean size) in rev-vdW-DF2, 0.50 (55%) in r²SCAN+rVV10, 0.35 (39%) in optB88-vdW and 0.16 (18%) in RPBE. On average rev-vdW-DF2 put the 7 from the gas 0.56 eV (77%) too low, the 5 splittings on the surface 0.29 eV (31%) too low and the 3 recombinations 0.28 eV (22%) too high. In rev-vdW-DF2, 29 differences between them of over 0.2 eV (0.87 on average) were 58% off, and 86% had the right sign. So rev-vdW-DF2 missed our pass mark (0.2 eV and 25%, with differences under 50% off and 85% right in sign). RPBE met it. Trends between faces are barely tested. No measured case had a halogen, a precursor or a large ligand, or was on Mo or a silicide. In all 26 whole reactions that were checked against tabulated enthalpies (of metal halides, carbonyls and RuO₄), all four methods put the way from the gaseous precursor to the film too far uphill, by a mean 1.6 to 1.9 eV a molecule (47% to 57% of the mean size). Their spread doesn't show this error, and how it's shared among the steps is unknown."], "members": [{"member": "HfN(100)", "note": "The saddle's mode hardly changes the reacting Hf–C distance, so it's mainly another motion, such as a turn, a slide or an approach to the slab. Hf(CH3)2Cp2* is taken as it lands from the gas, with no full bond from its Hf to the slab. A form with one may be much lower, and may be the one in which it lands on another face. ", "rev-vdW-DF2": 0.99, "r²SCAN+rVV10": 0.86, "optB88-vdW": 0.91, "RPBE": 1.67}, {"member": "HfSi(210)", "note": "The reactants are still whole on both sides of this saddle, so it only changes how they're bound. Hf(CH3)2Cp2* is taken as it lands from the gas, with no full bond from its Hf to the slab. A form with one may be much lower, and may be the one in which it lands on another face.", "r²SCAN+rVV10": 1.24, "RPBE": 1.63}]}]}